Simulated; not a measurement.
{"material": "Fe(110) on O-ended PtCoO₂(01−11) (delafossite structure)", "family": "metal films on metallic oxides", "design": {"metal": "Fe(110)", "substrate": "PtCoO2(01-11):O"}, "interface": "Fe(110) on O-ended PtCoO₂(01−11) (delafossite structure)", "metal_structure": "bcc", "model": "A clean film on a clean face, at 0 K. It is strained to a common cell with at least six of its atoms to a layer, and never to a smaller one or a multiple of that, even where the two lattices match, so it usually meets the face at many different sites. The work of adhesion is the work to part them, or twice the metal's surface energy if that is less. The contact angle follows from it by the Young–Dupré equation.", "method": "r²SCAN+rVV10 with PAW at 450 eV, in the DFT code. The learned potential PET-MAD searched for the face's reconstruction and the film's placing, and DFT relaxed the lowest that it found, with the ceramic's lower half held and the film's outer layers rigid. There is no dipole correction. Each material's crystal and surface energy, and an insulator's band edges, were calculated once beforehand, and aren't among this design's timed runs.", "check_against_measurements": {"summary": "No measurement of wetting was found for these crystals, so the values are unchecked. On insulating oxides and halides, the same method's changes were 0.73 J/m² off, against 0.84 for predicting none.", "properties": {}}, "warnings": ["This face's ending names its highest atoms, or an ionic crystal's highest cation, which needn't make up its whole outer plane.", "To fit the cell, the film is strained by over 7% in one direction, far more than a thick film would hold. The work to part is that strained film's, while the metal's surface energy, which sets the contact angle and caps the work of adhesion, is the unstrained one.", "PET-MAD has no spin and distorts iron films, so this placing is little better than random. A defect left in the film can lower the work by about 0.25 J/m².", "The pair was screened for reactions by a potential with no spin, which can miss this metal's."], "caution": "Some of these results are doubtful; see the notes after them.", "work_of_adhesion_J_per_m2": 3.14, "work_to_part_J_per_m2": 3.14, "work_to_part_before_sides_relax_J_per_m2": 3.83, "work_to_part_by_PET_MAD_J_per_m2": 3.29, "given_back_as_sides_relax_J_per_m2": {"film": 0.37, "ceramic": 0.32}, "contact_angle_degrees": 84, "metal_surface_energy_J_per_m2": 2.84, "ceramic_surface_energy_mean_of_both_faces_J_per_m2": 2.37, "first_layer_above_highest_ceramic_atom_angstrom": 1.43, "first_layer_to_nearest_ceramic_atom": {"Fe–Co": {"least_angstrom": 2.44, "mean_angstrom": 3.18, "film_atoms": 18, "film_atoms_near_the_least": 6, "near_means_within_angstrom": 0.35}, "Fe–O": {"least_angstrom": 1.87, "mean_angstrom": 2.47, "film_atoms": 18, "film_atoms_near_the_least": 7, "near_means_within_angstrom": 0.35}, "Fe–Pt": {"least_angstrom": 2.41, "mean_angstrom": 2.95, "film_atoms": 18, "film_atoms_near_the_least": 7, "near_means_within_angstrom": 0.35}}, "in_the_top_angstrom_of_a_cell_of_the_bare_face": "3 O, 1 Pt and 1 Co", "area_angstrom2": 100.8, "film_principal_strains": [0.078, -0.0984], "angle_as_laid_between_film_shortest_in_plane_bond_and_face_shortest_repeat_degrees": 25.3, "k_mesh": [5, 2, 1], "crystals": ["PtCoO₂ is indexed in R-3m, with a = 2.811 Å, c = 17.763 Å, as DFT relaxed it. It started from the Materials Project's entry mp-19210, which PET-MAD relaxed first."], "structure_relaxed_by_PET_MAD": {"cell_angstrom": [[0.439, -5.606, 0.0], [17.765, 2.803, 0.0], [0.0, 0.0, 26.339]], "elements": ["Co", "Co", "O", "O", "Pt", "Pt", "O", "O", "Co", "Co", "O", "O", "Pt", "Pt", "O", "O", "Co", "Co", "O", "O", "Pt", "Pt", "O", "O", "Co", "Co", "O", "O", "Pt", "Pt", "O", "O", "Co", "Co", "O", "O", "Pt", "Pt", "O", "O", "Co", "Co", "O", "O", "Pt", "Pt", "O", "O", "Co", "Co", "O", "O", "Pt", "Pt", "O", "O", "Co", "Co", "O", "O", "Pt", "Pt", "O", "O", "Co", "Co", "O", "O", "Pt", "Pt", "O", "O", "Co", "Co", "O", "O", "Pt", "Pt", "O", "O", "Co", "Co", "O", "O", "Pt", "Pt", "O", "O", "Fe", "Fe", "Fe", "Fe", "Fe", "Fe", "Fe", "Fe", "Fe", "Fe", "Fe", "Fe", "Fe", "Fe", "Fe", "Fe", "Fe", "Fe", "Fe", "Fe", "Fe", "Fe", "Fe", "Fe", "Fe", "Fe", "Fe", "Fe", "Fe", "Fe", "Fe", "Fe", "Fe", "Fe", "Fe", "Fe", "Fe", "Fe", "Fe", "Fe", "Fe", "Fe", "Fe", "Fe", "Fe", "Fe", "Fe", "Fe", "Fe", "Fe", "Fe", "Fe", "Fe", "Fe", "Fe", "Fe", "Fe", "Fe", "Fe", "Fe", "Fe", "Fe", "Fe", "Fe", "Fe", "Fe", "Fe", "Fe", "Fe", "Fe", "Fe", "Fe"], "positions_angstrom": [[9.431, -3.489, 5.5], [9.211, -0.686, 5.5], [14.099, 1.105, 5.539], [14.318, -1.698, 5.539], [12.17, 0.954, 5.855], [12.39, -1.849, 5.855], [10.164, 0.798, 6.032], [10.384, -2.005, 6.032], [15.411, -3.022, 6.208], [15.191, -0.22, 6.208], [2.602, -4.026, 6.358], [2.383, -1.223, 6.358], [0.674, -4.178, 6.679], [0.455, -1.375, 6.679], [16.217, 1.271, 6.847], [16.437, -1.532, 6.847], [3.262, 0.256, 7.014], [3.482, -2.547, 7.014], [8.669, -3.55, 7.162], [8.45, -0.747, 7.162], [6.712, -3.704, 7.443], [6.492, -0.901, 7.443], [4.732, -3.859, 7.647], [4.512, -1.056, 7.647], [9.426, 0.739, 7.807], [9.646, -2.063, 7.807], [14.764, -3.073, 7.95], [14.544, -0.27, 7.95], [12.799, -3.226, 8.217], [12.579, -0.424, 8.217], [10.829, -3.38, 8.471], [10.61, -0.578, 8.471], [15.505, 1.216, 8.6], [15.725, -1.587, 8.6], [2.624, 0.206, 8.758], [2.844, -2.597, 8.758], [0.658, 0.052, 9.023], [0.878, -2.751, 9.023], [16.894, -2.905, 9.287], [16.674, -0.103, 9.287], [4.023, -3.915, 9.418], [3.803, -1.112, 9.418], [8.696, 0.682, 9.549], [8.916, -2.121, 9.549], [6.727, 0.527, 9.82], [6.947, -2.275, 9.82], [4.761, 0.381, 10.145], [4.983, -2.418, 10.136], [10.072, -3.465, 10.264], [9.848, -0.66, 10.272], [14.724, 1.157, 10.318], [14.944, -1.648, 10.316], [12.748, 0.976, 10.605], [12.968, -1.836, 10.593], [10.788, 0.812, 10.96], [11.008, -1.992, 10.948], [16.122, -2.961, 10.959], [15.898, -0.158, 10.963], [3.329, -3.92, 11.17], [3.104, -1.112, 11.175], [1.317, -4.086, 11.29], [1.096, -1.304, 11.29], [16.866, 1.324, 11.571], [17.091, -1.468, 11.558], [4.054, 0.393, 11.973], [4.274, -2.424, 11.934], [9.335, -3.588, 12.068], [9.105, -0.789, 12.096], [7.37, -3.624, 12.432], [7.146, -0.833, 12.488], [5.426, -3.698, 12.734], [5.182, -0.936, 12.784], [10.038, 0.677, 12.804], [10.281, -2.139, 12.783], [15.338, -3.004, 12.672], [15.114, -0.224, 12.684], [13.414, -3.272, 13.025], [13.178, -0.474, 12.965], [11.47, -3.479, 13.422], [11.23, -0.668, 13.365], [16.038, 1.289, 13.338], [16.287, -1.524, 13.327], [3.159, 0.398, 13.563], [3.332, -2.476, 13.471], [1.235, 0.151, 13.509], [1.413, -2.634, 13.595], [17.474, -2.838, 13.774], [17.223, -0.023, 13.829], [1.69, -0.859, 15.662], [3.297, -2.499, 15.22], [5.17, -0.869, 14.859], [3.893, -4.835, 15.312], [5.729, -3.179, 15.077], [7.516, -1.47, 15.156], [9.304, 0.187, 15.277], [7.044, 0.78, 14.838], [9.2, -3.139, 14.949], [11.001, -1.416, 15.051], [12.943, 0.01, 15.366], [14.371, 1.644, 15.141], [11.578, -3.795, 15.294], [13.426, -2.231, 15.401], [15.363, -0.826, 15.483], [17.426, 0.482, 15.557], [16.832, -2.863, 15.469], [1.084, -4.26, 15.571], [0.006, -0.541, 17.159], [1.312, -2.578, 17.144], [3.642, -0.951, 16.856], [2.43, -4.75, 17.183], [4.287, -3.292, 17.056], [5.993, -1.64, 16.953], [7.768, 0.017, 17.015], [5.876, -4.969, 16.628], [7.59, -3.302, 16.716], [9.371, -1.647, 16.827], [11.121, 0.003, 16.914], [12.902, 1.567, 17.024], [10.016, -3.931, 17.03], [11.864, -2.31, 17.092], [13.865, -0.731, 17.241], [15.767, 0.89, 17.037], [15.163, -2.569, 17.039], [17.09, -1.154, 17.089], [1.522, -0.662, 18.82], [2.68, -2.686, 18.82], [4.556, -1.129, 18.82], [3.838, -4.71, 18.82], [5.714, -3.153, 18.82], [7.59, -1.596, 18.82], [9.467, -0.039, 18.82], [6.432, 0.428, 18.82], [8.748, -3.62, 18.82], [10.624, -2.063, 18.82], [12.501, -0.506, 18.82], [14.377, 1.051, 18.82], [11.782, -4.088, 18.82], [13.658, -2.53, 18.82], [15.535, -0.974, 18.82], [17.411, 0.584, 18.82], [16.692, -2.998, 18.82], [0.804, -4.243, 18.82], [0.005, -0.428, 20.839], [1.163, -2.453, 20.839], [3.039, -0.896, 20.839], [2.321, -4.477, 20.839], [4.197, -2.92, 20.839], [6.073, -1.363, 20.839], [7.95, 0.194, 20.839], [5.355, -4.944, 20.839], [7.231, -3.387, 20.839], [9.107, -1.83, 20.839], [10.984, -0.273, 20.839], [12.86, 1.284, 20.839], [10.265, -3.854, 20.839], [12.141, -2.297, 20.839], [14.018, -0.74, 20.839], [15.894, 0.817, 20.839], [15.175, -2.764, 20.839], [17.052, -1.207, 20.839]]}, "structure_relaxed_by_DFT": {"cell_angstrom": [[0.439, -5.606, 0.0], [17.765, 2.803, 0.0], [0.0, 0.0, 26.339]], "elements": ["Co", "Co", "O", "O", "Pt", "Pt", "O", "O", "Co", "Co", "O", "O", "Pt", "Pt", "O", "O", "Co", "Co", "O", "O", "Pt", "Pt", "O", "O", "Co", "Co", "O", "O", "Pt", "Pt", "O", "O", "Co", "Co", "O", "O", "Pt", "Pt", "O", "O", "Co", "Co", "O", "O", "Pt", "Pt", "O", "O", "Co", "Co", "O", "O", "Pt", "Pt", "O", "O", "Co", "Co", "O", "O", "Pt", "Pt", "O", "O", "Co", "Co", "O", "O", "Pt", "Pt", "O", "O", "Co", "Co", "O", "O", "Pt", "Pt", "O", "O", "Co", "Co", "O", "O", "Pt", "Pt", "O", "O", "Fe", "Fe", "Fe", "Fe", "Fe", "Fe", "Fe", "Fe", "Fe", "Fe", "Fe", "Fe", "Fe", "Fe", "Fe", "Fe", "Fe", "Fe", "Fe", "Fe", "Fe", "Fe", "Fe", "Fe", "Fe", "Fe", "Fe", "Fe", "Fe", "Fe", "Fe", "Fe", "Fe", "Fe", "Fe", "Fe", "Fe", "Fe", "Fe", "Fe", "Fe", "Fe", "Fe", "Fe", "Fe", "Fe", "Fe", "Fe", "Fe", "Fe", "Fe", "Fe", "Fe", "Fe", "Fe", "Fe", "Fe", "Fe", "Fe", "Fe", "Fe", "Fe", "Fe", "Fe", "Fe", "Fe", "Fe", "Fe", "Fe", "Fe", "Fe", "Fe"], "positions_angstrom": [[9.431, -3.489, 5.5], [9.211, -0.686, 5.5], [14.099, 1.105, 5.539], [14.318, -1.698, 5.539], [12.17, 0.954, 5.855], [12.39, -1.849, 5.855], [10.164, 0.798, 6.032], [10.384, -2.005, 6.032], [15.411, -3.022, 6.208], [15.191, -0.22, 6.208], [2.602, -4.026, 6.358], [2.383, -1.223, 6.358], [0.674, -4.178, 6.679], [0.455, -1.375, 6.679], [16.217, 1.271, 6.847], [16.437, -1.532, 6.847], [3.262, 0.256, 7.014], [3.482, -2.547, 7.014], [8.669, -3.55, 7.162], [8.45, -0.747, 7.162], [6.712, -3.704, 7.443], [6.492, -0.901, 7.443], [4.732, -3.859, 7.647], [4.512, -1.056, 7.647], [9.426, 0.739, 7.807], [9.646, -2.063, 7.807], [14.764, -3.073, 7.95], [14.544, -0.27, 7.95], [12.799, -3.226, 8.217], [12.579, -0.424, 8.217], [10.829, -3.38, 8.471], [10.61, -0.578, 8.471], [15.505, 1.216, 8.6], [15.725, -1.587, 8.6], [2.624, 0.206, 8.758], [2.844, -2.597, 8.758], [0.658, 0.052, 9.023], [0.878, -2.751, 9.023], [16.894, -2.905, 9.287], [16.674, -0.103, 9.287], [4.023, -3.915, 9.418], [3.803, -1.112, 9.418], [8.696, 0.682, 9.549], [8.916, -2.121, 9.549], [6.727, 0.527, 9.82], [6.947, -2.275, 9.82], [4.764, 0.38, 10.117], [4.981, -2.426, 10.124], [10.082, -3.455, 10.264], [9.861, -0.647, 10.267], [14.725, 1.155, 10.318], [14.945, -1.646, 10.32], [12.75, 0.98, 10.603], [12.973, -1.816, 10.618], [10.806, 0.824, 10.941], [11.021, -1.972, 10.95], [16.124, -2.962, 10.963], [15.906, -0.158, 10.962], [3.324, -3.94, 11.176], [3.103, -1.137, 11.171], [1.324, -4.096, 11.297], [1.098, -1.292, 11.296], [16.877, 1.334, 11.562], [17.104, -1.471, 11.545], [4.068, 0.355, 11.919], [4.28, -2.451, 11.93], [9.362, -3.549, 12.047], [9.135, -0.733, 12.054], [7.394, -3.642, 12.402], [7.158, -0.838, 12.334], [5.429, -3.755, 12.693], [5.204, -0.964, 12.638], [10.042, 0.726, 12.819], [10.259, -2.076, 12.779], [15.357, -3.023, 12.673], [15.143, -0.214, 12.671], [13.41, -3.243, 13.003], [13.208, -0.434, 13.035], [11.45, -3.392, 13.425], [11.225, -0.627, 13.555], [16.075, 1.282, 13.333], [16.299, -1.534, 13.313], [3.263, 0.259, 13.564], [3.471, -2.45, 13.63], [1.295, 0.163, 13.541], [1.475, -2.619, 13.562], [17.507, -2.816, 13.841], [17.278, -0.047, 13.796], [1.366, -0.908, 15.704], [2.971, -2.647, 15.504], [4.731, -1.011, 14.736], [3.674, -4.86, 15.374], [5.505, -3.333, 14.765], [7.361, -1.689, 14.955], [9.215, -0.023, 15.248], [6.682, 0.526, 14.902], [8.858, -3.472, 15.043], [10.624, -1.884, 15.28], [12.423, -0.326, 15.403], [14.289, 1.22, 15.273], [11.543, -3.974, 15.266], [13.43, -2.428, 15.397], [15.214, -0.927, 15.407], [17.14, 0.526, 15.567], [16.626, -2.863, 15.514], [0.968, -4.15, 15.601], [-0.124, -0.4, 17.467], [1.122, -2.451, 17.472], [3.109, -0.908, 17.384], [2.336, -4.472, 17.46], [4.273, -2.94, 17.391], [6.037, -1.348, 17.172], [7.851, 0.241, 17.28], [5.386, -4.943, 17.201], [7.174, -3.351, 17.115], [8.996, -1.777, 17.253], [10.854, -0.194, 17.336], [12.734, 1.367, 17.338], [10.142, -3.784, 17.319], [12.002, -2.226, 17.39], [13.868, -0.666, 17.399], [15.711, 0.873, 17.429], [15.036, -2.689, 17.391], [16.922, -1.153, 17.415], [1.447, -0.614, 19.398], [2.605, -2.638, 19.398], [4.481, -1.081, 19.398], [3.763, -4.662, 19.398], [5.639, -3.105, 19.398], [7.516, -1.548, 19.398], [9.392, 0.009, 19.398], [6.358, 0.476, 19.398], [8.673, -3.572, 19.398], [10.55, -2.015, 19.398], [12.426, -0.458, 19.398], [14.302, 1.099, 19.398], [11.707, -4.039, 19.398], [13.584, -2.482, 19.398], [15.46, -0.925, 19.398], [17.336, 0.632, 19.398], [16.618, -2.949, 19.398], [0.729, -4.195, 19.398], [-0.07, -0.38, 21.417], [1.088, -2.404, 21.417], [2.964, -0.847, 21.417], [2.246, -4.428, 21.417], [4.122, -2.871, 21.417], [5.998, -1.314, 21.417], [7.875, 0.243, 21.417], [5.28, -4.896, 21.417], [7.156, -3.338, 21.417], [9.032, -1.781, 21.417], [10.909, -0.224, 21.417], [12.785, 1.333, 21.417], [10.19, -3.806, 21.417], [12.066, -2.249, 21.417], [13.943, -0.692, 21.417], [15.819, 0.866, 21.417], [15.1, -2.716, 21.417], [16.977, -1.159, 21.417]]}, "notes_on_the_results": {"known_limit": "There is no Hubbard U, and no spin unless the metal is a magnet, so the oxide's metal ions at the cut face may be poorly described. ", "warnings": ["Some of the ceramic's atoms have moments in the joined cell, so its bare slab was relaxed with spin too, from those moments. That lowered it by 0.25 J/m², with moments that ended at up to 2.02 μB. The work to part allows for this, though only roughly, since the two cells' moments needn't be arranged alike. The ceramic's surface energy doesn't."]}, "run_times": ["search of a film's placings with PET-MAD (160 atoms): 325 s on 16 vCPUs (AMD EPYC).", "r²SCAN+rVV10 relaxation of a slab, 2 runs (160 atoms): 2,714 to 5,100 s each on 60 vCPUs (AMD EPYC).", "r²SCAN+rVV10 relaxation of a slab, 6 runs (72 to 88 atoms): 153 to 4,560 s each on 16 vCPUs (AMD EPYC)."]}